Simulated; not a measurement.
{"formula": "C12H12AlCl2N", "space_group": "P2_1", "property": "orbital make-up of the electronic states", "method": {"name": "r²SCAN+rVV10, with Löwdin's projections of the states", "program": "our DFT code", "known_error": "In our tests on 61 crystals, our DFT code and VASP agreed within 0.05 eV on a centre and 1 point on a share nine times in ten, but another choice of orbitals often changes a share by 10 to 60% of itself, and typically moves a centre by 0.1 eV, or by 0.3 for an early metal's d and 0.7 for a metal's p."}, "notes": ["Our DFT code projects the states on free atoms' orbitals, made orthogonal by Löwdin's method, and our own script averages over energy, so counts and shares are approximate.", "A shell's centre is the mean energy of the middle 80% of its filled states, over all its element's atoms, and its marks are the means around their 10% and 90% points. Its count includes its share of the bonds, so a formally empty shell has one too.", "What a shell has below the lowest energy that is counted, as in the 2s bands of N, O and F, is left out, so its count can be short.", "Energies are from the valence-band top, and states are counted down to −12 eV. A shell may have gaps between its marks, so its centre is a mean and needn't be a level. Weight in a distant band can pull a mark far out, and the centre too.", "The shares of the highest filled and the lowest empty state are means over any states that are degenerate with them. Those within 0.3 eV can differ, since a flatter band nearby can outweigh that state.", "The rest of the states lies in shells that aren't named, such as most elements' outer s, or in no orbital, as between the atoms.", "The remaining notes are on the crystal's structure and ground state.", "In a crystal of molecules, the gap in r²SCAN+rVV10 was typically 35 to 45% narrower than by G₀W₀ in our tests."], "structure": {"cell": {"a": 6.241, "b": 10.619, "c": 9.571, "beta": 105.22}, "sites": [["N", "2a", 0.1131, 0.0016, 0.2646], ["H", "2a", 0.0872, 0.4933, 0.5889], ["H", "2a", 0.1371, 0.8029, 0.2415], ["H", "2a", 0.1655, 0.4278, 0.2266], ["H", "2a", 0.1126, 0.0672, 0.7112], ["H", "2a", 0.1698, 0.3948, 0.9734], ["H", "2a", 0.2044, 0.5782, 0.7507], ["H", "2a", 0.1958, 0.41, 0.7526], ["H", "2a", 0.2443, 0.861, 0.4209], ["H", "2a", 0.3965, 0.8845, 0.2901], ["H", "2a", 0.3184, 0.8369, 1.0095], ["H", "2a", 0.3579, 0.8265, 0.762], ["H", "2a", 0.4378, 0.2104, 0.7935], ["Al", "2a", 0.3028, 0.1435, 0.3689], ["C", "2a", 0.0477, 0.4786, 0.1425], ["C", "2a", 0.0516, 0.4605, 0.9974], ["C", "2a", 0.1089, 0.4954, 0.7054], ["C", "2a", 0.0962, 0.0246, 0.1103], ["C", "2a", 0.1068, 0.0562, 0.8229], ["C", "2a", 0.2307, 0.8789, 0.307], ["C", "2a", 0.2494, 0.1119, 0.0793], ["C", "2a", 0.2592, 0.124, 0.9324], ["C", "2a", 0.3863, 0.1855, 0.1926], ["C", "2a", 0.4223, 0.205, 0.9037], ["C", "2a", 0.4425, 0.7746, 0.9867], ["C", "2a", 0.4644, 0.7671, 0.8438], ["Cl", "2a", 0.0866, 0.2651, 0.4466], ["Cl", "2a", 0.4546, 0.5705, 0.4483]], "relaxed_in": "r²SCAN+rVV10", "starting_structure": "a measured one from the Crystallography Open Database"}, "values": {"filled_shells": {"N 2p": {"electrons_per_atom": 3.3, "centre_eV": -5.59, "lower_mark_eV": -9.2, "upper_mark_eV": -2.2}, "H 1s": {"electrons_per_atom": 0.7, "centre_eV": -5.51, "lower_mark_eV": -9.8, "upper_mark_eV": -3.0}, "Al 3p": {"electrons_per_atom": 0.9, "centre_eV": -3.12, "lower_mark_eV": -6.6, "upper_mark_eV": -1.4}, "C 2p": {"electrons_per_atom": 2.9, "centre_eV": -4.58, "lower_mark_eV": -9.0, "upper_mark_eV": -0.9}, "Cl 3p": {"electrons_per_atom": 5.5, "centre_eV": -2.51, "lower_mark_eV": -4.3, "upper_mark_eV": -1.7}}, "shares_within_0.3_eV_of_the_valence_band_top_percent": {"C 2p": 96, "Cl 3p": 1, "H 1s": 1, "N 2p": 1, "the rest": 1}, "shares_within_0.3_eV_of_the_conduction_band_bottom_percent": {"C 2p": 92, "Al 3p": 2, "Cl 3p": 1, "H 1s": 1, "the rest": 5}, "shares_of_the_highest_filled_state_percent": {"C 2p": 96, "Cl 3p": 1, "H 1s": 1, "the rest": 1}, "shares_of_the_lowest_empty_state_percent": {"C 2p": 91, "Al 3p": 2, "Cl 3p": 1, "the rest": 5}}, "ground_state": {"method": "r²SCAN+rVV10", "program": "our DFT code", "energy_above_hull_meV_per_atom": 177, "magnetic_order": "none"}, "notes_on_the_results": {"notes": ["The remaining notes are on the crystal's structure and ground state.", "Its volume ends 7% smaller than in the measured structure from which it began. The calculation leaves out thermal and zero-point expansion."]}, "run_times": {"this_property": ["Our DFT code, r²SCAN+rVV10 single point with density of states (56 atoms, 36 k-points, 324-point k-mesh for the density of states): 2.9 min on 16 vCPUs (AMD EPYC)."]}}